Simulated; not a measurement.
{"reaction": "Pt(MeCp)Me3 → Pt(MeCp)Me2 + Me", "what": "Loss of Me from trimethyl(methylcyclopentadienyl)platinum as a radical, in the gas", "ligands": {"MeCp": "methylcyclopentadienyl", "Me": "methyl"}, "about": "Each species is calculated as one uncharged molecule in vacuum, in its lowest form found, whatever its form in a real solid, liquid or vapour. Molecules are chosen to fill series, and some have never been made.", "series": ["Loss of Me from M(MeCp)Me3 as a radical, in the gas", "Loss of Me from PtMe3Z as a radical, in the gas"], "method": {"program": "The DFT code, in Gaussian basis sets, with all electrons and scalar relativity (X2C).", "structures": "Shapes, conformers and spins were searched with the learned potential OrbMol-v2. The lowest few of each spin were then relaxed in PBE0-D3(BJ), which also gave the harmonic vibrations. That used x2c-TZVPPall on C and H, and the energies' basis on other atoms.", "energies": "Single points on those structures, each with a search for lower electronic states, in x2c-TZVPPall (quadruple zeta from K on) with added diffuse functions, and with no counterpoise correction. Open shells are unrestricted, and so is a singlet where that lowers it. Each species has the spin that is lowest in ωB97M-V, which is the main method. ωB97M(2) is a double hybrid. Its second-order term can fail badly for a partly filled d shell, above all in the first row.", "CCSD(T)": "On restricted Hartree–Fock orbitals, in x2c-TZVPPall, plus MP2's change on going to x2c-QZVPPall with added diffuse functions. Hf to Hg instead have cc-pwCVTZ-PP and cc-pwCVQZ-PP, with core potentials. The valence is correlated, with any shells just under it, and the rest is frozen. It isn't extrapolated to a complete basis.", "thermal_terms": "An ideal gas at 1 bar, of rigid rotors with PBE0-D3(BJ)'s unscaled harmonic vibrations. The entropy of modes under about 100 cm⁻¹ is damped by Grimme's formula. Only one conformer counts, so entropies and free energies of floppy molecules are rough. All the methods share these terms, and the spin–orbit shift.", "charges_and_bond_orders": "Intrinsic charges and spin populations come from the DFT code's own form of intrinsic atomic orbitals, and bond orders are Wiberg–Mayer indices in similar orbitals.", "spin_orbit_coupling": "Its shift is that of self-consistent two-component PBE0, in a triple-zeta basis with spin–orbit core potentials on heavy atoms. A light degenerate radical has its first-order lowering instead, and a free F, Cl or Br atom has its hydride's shift plus that lowering (an atom's from the DFT code's built-in PBE atom)."}, "check_against_measurements": "This reaction counts as unchecked, as the check had too few cases like it. On 30 measured transition metals' bond enthalpies (nearly all to F, Cl or methyl, and none of them to Zr or Hf), ωB97M-V is off by a mean of 18 kJ/mol (4.8%), and passes the marks that were set beforehand.", "check_of_the_search": "Of 139 random reactions that were searched again, with 2.5 times the effort and other random starts, 0 of 263 species and 2 of 32 saddles came out over 4 kJ/mol lower. The largest fall in a barrier was 41 kJ/mol (13%). The reaction enthalpies moved by a mean of 0.1 kJ/mol (0.04%). That leaves out 1 whose repeat hadn't ended.", "products_less_reactants": {"enthalpy_at_298_K_kJ_per_mol": {"ωB97M-V": 217.3, "PBE0-D3(BJ)": 212.5, "r²SCAN-D4": 201.5, "ωB97M(2)": 231.6, "CCSD(T)": 227.1}, "agreement": "The 5 values agree on its sign. They span 30 kJ/mol, or 14% of ωB97M-V's.", "its_parts_kJ_per_mol": {"ωB97M-V electronic energy": 236.7, "spin–orbit shift": -1.6, "PBE0-D3(BJ) zero-point energy": -24.2, "heating to 298 K": 6.4}, "PBE0-D3(BJ)_entropy_at_298_K_J_per_mol_K": 176, "ωB97M-V_Gibbs_energy_at_1_bar_kJ_per_mol": {"298 K": 165, "500 K": 129, "700 K": 94}, "D3(BJ)_dispersion's_part_of_PBE0's_value_kJ_per_mol": 15.6}, "the_broken_bond_in_PBE0-D3(BJ)": {"ligand": "Me", "distances_Å": {"Pt–C": 2.053}, "bond_order": 0.71, "relaxed_force_constant_N_per_m": 252, "ligand's_intrinsic_charge_e": -0.21, "ligand's_Bader_charge_e": -0.12, "electronic_energy_to_part_the_unrelaxed_fragments_kJ_per_mol": 292, "their_relaxation_afterwards_kJ_per_mol": {"the rest": -28, "the ligand": -32}}, "ceilings_on_the_rate": {"method": "A rough ceiling, as no path was searched: the equilibrium constant, times the rate at which the two products would rejoin if every collision of hard spheres 5 Å across did so, and at most kT/h. A barrier to rejoining, a change of spin or the need to line up makes the real rate lower, perhaps by powers of ten. It's the forward rate alone, in the high-pressure limit, so a small molecule at a reactor's pressure can be far slower, and a surface far faster. The rates aren't checked against measurements, and an error of 10 kJ/mol changes one 8-fold at 300 °C. The methods share their entropies, whose error can be tenfold too, and isn't in the spread.", "200 °C": {"log10_of_the_rate_per_s": {"ωB97M-V": -4.8, "PBE0-D3(BJ)": -4.2, "r²SCAN-D4": -3.0, "ωB97M(2)": -6.3, "CCSD(T)": -5.8}, "spread_across_methods_in_powers_of_ten": 3.3, "in_ωB97M-V": {"set_by": "the products' parting", "ΔH_kJ_per_mol": 218, "log10_of_the_prefactor_of_exp(−ΔH/RT)_per_s": 19.3}}, "300 °C": {"log10_of_the_rate_per_s": {"ωB97M-V": -0.6, "PBE0-D3(BJ)": -0.2, "r²SCAN-D4": 0.8, "ωB97M(2)": -1.9, "CCSD(T)": -1.5}, "spread_across_methods_in_powers_of_ten": 2.7, "in_ωB97M-V": {"set_by": "the products' parting", "ΔH_kJ_per_mol": 218, "log10_of_the_prefactor_of_exp(−ΔH/RT)_per_s": 19.2}}, "400 °C": {"log10_of_the_rate_per_s": {"ωB97M-V": 2.3, "PBE0-D3(BJ)": 2.7, "r²SCAN-D4": 3.5, "ωB97M(2)": 1.2, "CCSD(T)": 1.5}, "spread_across_methods_in_powers_of_ten": 2.3, "in_ωB97M-V": {"set_by": "the products' parting", "ΔH_kJ_per_mol": 217, "log10_of_the_prefactor_of_exp(−ΔH/RT)_per_s": 19.2}}}, "species": [{"species": "Pt(MeCp)Me3", "name": "trimethyl(methylcyclopentadienyl)platinum", "formula": "C9H16Pt", "spin": "singlet", "spins_tried": ["singlet", "triplet", "quintet"], "starts_relaxed": {"by the learned potential": 36, "by DFT, until clearly higher": 7}, "in_PBE0-D3(BJ)": {"bonds_to_the_centre": [{"ligand": "MeCp", "count": 1, "binds": "by 5 of its 5 possible donor atoms", "distances_Å": {"Pt–C": [2.305, 2.306, 2.306, 2.31, 2.331]}, "sum_of_those_bonds'_orders": 0.84, "ligand's_intrinsic_charge_e": -0.41}, {"ligand": "Me", "count": 3, "distances_Å": {"Pt–C": 2.051}, "bond_order": 0.72, "relaxed_force_constant_N_per_m": 253, "ligand's_intrinsic_charge_e": -0.2}], "angles_degrees": {"C–Pt–C": [85, 86], "C–Pt–MeCp": [128, 129]}, "centre's_charge_e": {"intrinsic": 1.02, "Bader": 0.53}, "dipole_moment_D": 1.99, "highest_filled_level_eV": -6.24, "orbital_gap_eV": 6.01, "zero_point_energy_kJ_per_mol": 584.1, "entropy_at_298_K_J_per_mol_K": 484, "strongest_harmonic_infrared_bands_[cm⁻¹,km/mol]": [[815, 83], [1473, 24], [3040, 141], [3129, 55], [3145, 80]], "atoms_Å": "Pt 0.000 0.000 0.000; C -1.848 0.809 1.115; C -1.958 1.242 -0.238; C -1.990 2.653 -0.708; C -2.054 0.085 -1.054; C -2.035 -1.066 -0.203; C -1.914 -0.617 1.128; H -1.780 1.452 1.977; H -1.656 2.732 -1.743; H -1.352 3.290 -0.095; H -3.008 3.049 -0.654; H -2.158 0.082 -2.127; H -2.102 -2.093 -0.524; H -1.858 -1.244 2.004; C 1.379 -0.517 1.428; H 1.136 0.001 2.357; H 2.390 -0.243 1.129; H 1.342 -1.595 1.596; C 1.289 1.523 -0.463; H 1.301 2.246 0.355; H 0.936 2.013 -1.373; H 2.304 1.166 -0.630; C 1.155 -1.132 -1.264; H 1.014 -0.791 -2.291; H 2.212 -1.060 -1.012; H 0.849 -2.177 -1.187"}}, {"species": "Pt(MeCp)Me2", "name": "dimethyl(methylcyclopentadienyl)platinum", "formula": "C8H13Pt", "spin": "doublet", "⟨S²⟩_in_ωB97M-V": 0.755, "spins_tried": ["doublet", "quartet"], "starts_relaxed": {"by the learned potential": 30, "by DFT, until clearly higher": 5}, "in_PBE0-D3(BJ)": {"bonds_to_the_centre": [{"ligand": "MeCp", "count": 1, "binds": "by 5 of its 5 possible donor atoms", "distances_Å": {"Pt–C": [2.29, 2.292, 2.302, 2.304, 2.332]}, "sum_of_those_bonds'_orders": 1.13, "ligand's_intrinsic_charge_e": -0.27}, {"ligand": "Me", "count": 2, "distances_Å": {"Pt–C": 2.04}, "bond_order": 0.76, "relaxed_force_constant_N_per_m": 255, "ligand's_intrinsic_charge_e": -0.27}], "angles_degrees": {"C–Pt–C": [85], "C–Pt–MeCp": [137]}, "centre's_charge_e": {"intrinsic": 0.81, "Bader": 0.42}, "centre's_intrinsic_spin_population": 0.53, "dipole_moment_D": 2.6, "highest_filled_level_eV": -5.34, "orbital_gap_eV": 2.79, "zero_point_energy_kJ_per_mol": 481.7, "entropy_at_298_K_J_per_mol_K": 466, "strongest_harmonic_infrared_bands_[cm⁻¹,km/mol]": [[812, 76], [3032, 86], [3042, 21], [3114, 34], [3123, 55]], "atoms_Å": "Pt 0.000 0.000 0.000; C -1.533 -1.555 -0.730; C -2.260 -0.575 0.009; C -3.055 -0.810 1.241; C -2.100 0.668 -0.671; C -1.313 0.452 -1.824; C -0.959 -0.932 -1.859; H -1.449 -2.599 -0.467; H -4.088 -1.068 0.986; H -3.082 0.079 1.870; H -2.643 -1.633 1.826; H -2.523 1.610 -0.357; H -1.015 1.199 -2.542; H -0.350 -1.409 -2.611; C 1.599 -1.039 0.722; H 1.665 -0.931 1.807; H 2.528 -0.655 0.295; H 1.510 -2.100 0.478; C 0.893 1.633 0.835; H 0.897 1.535 1.924; H 0.354 2.544 0.567; H 1.930 1.725 0.508"}}, {"species": "Me", "name": "methyl radical", "formula": "CH3", "smiles": "[CH3]", "spin": "doublet", "⟨S²⟩_in_ωB97M-V": 0.753}], "run_times": ["search over shapes, conformers and spins, with the learned potential OrbMol-v2, 3 runs (4 to 26 atoms): 14 to 190 s each on 4 vCPUs (AMD EPYC).", "PBE0-D3(BJ) relaxations and vibrations, in the DFT code (26 atoms): 397 s on 16 vCPUs (AMD EPYC).", "single points in four functionals, with PBE0's charges and bond orders, in the DFT code (26 atoms): 122 s on 16 vCPUs (AMD EPYC).", "PBE0-D3(BJ) relaxations and vibrations, in the DFT code (22 atoms): 783 s on 8 vCPUs (AMD EPYC).", "single points in four functionals, with PBE0's charges and bond orders, in the DFT code (22 atoms): 159 s on 8 vCPUs (AMD EPYC).", "PBE0-D3(BJ) relaxations and vibrations, in the DFT code (4 atoms): 14 s on 4 vCPUs (Intel Xeon).", "single points in four functionals, with PBE0's charges and bond orders, in the DFT code (4 atoms): 15 s on 4 vCPUs (AMD EPYC).", "PBE0 single points without and with spin–orbit coupling, in the DFT code, 2 runs (22 to 26 atoms): 18 to 59 s each on 8 vCPUs (AMD EPYC).", "CCSD(T) in a triple-zeta basis, and MP2 in a quadruple-zeta one, in the DFT code, 2 runs (22 to 26 atoms): 40 to 94 s each on one H200.", "PBE0 single points without and with spin–orbit coupling, in the DFT code (4 atoms): 3 s on 4 vCPUs (AMD EPYC).", "CCSD(T) in a triple-zeta basis, and MP2 in a quadruple-zeta one, in the DFT code (4 atoms): 4 s on 4 vCPUs (AMD EPYC).", "PBE0-D3(BJ) single points of the two unrelaxed fragments, in the DFT code (22 atoms): 9 s on 8 vCPUs (AMD EPYC)."]}